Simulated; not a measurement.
{"formula": "GeSbTe3", "space_group": "R-3", "property": "vacancy", "of": {"defect": "Te vacancy", "charge": 0}, "method": {"name": "r²SCAN+rVV10 supercell, relaxed in a fixed cell", "program": "dft", "known_error": "In 25 pure metals the vacancy's energy was 0.3 eV from the measured one on average and up to 1.1 eV off, and five vacancies other than O's in compounds with a gap were 0.2 to 1.1 eV too low; no alloy or metallic compound was checked, and of magnetic compounds only two oxides, whose O vacancies were 0.3 and 0.9 eV too high."}, "notes": ["It is in a supercell of 70 atoms that repeats every 13.2 Å.", "In the compound the chemical potential of Te is at most its element's, and wherever it is lower, the vacancy costs less by as much.", "Only the neutral defect was calculated, though in a crystal with a gap a charged one may cost less.", "The values leave out spin–orbit coupling.", "The remaining notes are on the crystal's structure and ground state.", "The ground state's two gaps alone don't show whether spin–orbit coupling has inverted the bands.", "Without spin–orbit coupling, a narrow gap in r²SCAN+rVV10 of a compound of Sb, Te, Hg or Tl can be too wide as well as too narrow.", "With spin–orbit coupling a gap in r²SCAN+rVV10 is usually too narrow, unless the bands are inverted, so it needn't be nearer the real one than the gap without."], "values": {"formation_energy_with_its_atom_put_in_its_element_eV": 1.03, "the_same_with_no_atom_moved_eV": 1.8, "element_as": "trigonal Te (space group P3_121)", "change_of_net_moment_muB": 0.0}, "structure": {"cell": {"a": 7.268, "c": 21.449}, "sites": [["Ge", "6c", 0, 0, 0.056], ["Sb", "6c", 0, 0, 0.3337], ["Te", "18f", 0.0023, 0.342, 0.9079]], "relaxed_in": "r²SCAN+rVV10", "starting_structure": "a guess, made by putting other elements into another crystal's structure, and relaxing or resizing it with learned potentials"}, "ground_state": {"method": "r²SCAN+rVV10", "program": "dft", "energy_above_hull_meV_per_atom": 0, "magnetic_order": "none"}, "notes_on_the_results": {"notes": ["Relaxing moves the nearest atoms: 1 Ge by 0.57 Å inwards; 2 Sb by 0.07 Å outwards on average.", "The crystal's gap in r²SCAN+rVV10 is 0.35 eV, and the vacancy leaves no level deep in it, and no free electrons or holes. Its filled levels lie in the valence band or near it, so any electrons that it frees lie that low, which doesn't rule out a deep donor.", "A learned potential (PET-OMat) gave DFT its first guess, and found no other low minimum by pushing the atoms around this vacancy. From the undistorted crystal, DFT reached the same energy.", "The remaining notes are on the crystal's structure and ground state.", "An estimate puts this formula's other structure higher. It rests on a stored DFT result in the DFT code's r²SCAN+D4, shifted by a fit to the scale of the DFT code's r²SCAN+rVV10. Only the shift depends on a structure that a learned potential relaxed."]}, "run_times": {"this_property": ["The learned potential PET-OMat, relaxations of a supercell with a vacancy (69 atoms, 1 defect position): 39 s on 16 vCPUs (AMD EPYC).", "r²SCAN+rVV10 relaxation in a fixed cell, 3 runs (2×2×2 k-mesh): from 95 s (70 atoms, 6 steps) to 2.1 min (69 atoms, 8 steps) on 16 vCPUs (AMD EPYC), summing to 5.3 min.", "r²SCAN+rVV10 single point, 7 runs: from 7 s (10 atoms, 189 k-points) to 2.1 min (69 atoms, 3×3×3 k-mesh) on 16 vCPUs (AMD EPYC), summing to 9.6 min.", "r²SCAN+rVV10 single point (10 atoms, 56 k-points): 9 s on 4 vCPUs (AMD EPYC).", "Together these used 4.2 vCPU-hours.", "Its runs, timed or not, include those on the perfect crystal, but not any shared ones behind its element's energy."]}}